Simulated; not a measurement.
{"formula": "MoSeS", "space_group": "P-3m1", "property": "point defect", "of": {"defect": "interstitial H"}, "method": {"name": "DD-RSH-CAM supercell at one k-point, with the atoms held where r²SCAN+rVV10 left them after a search in PBEsol, and corrected for its size", "program": "VASP 6.6.1, with our DFT code for the band gap and the permittivities, and pydefect 0.10.1 for the correction", "known_error": "Hydrogen's levels were 0.13 eV from measured ones on average in eight semiconductors."}, "notes": ["Charges from +1 to −1 were calculated, in a supercell of 54 atoms whose images lie 9.7 Å apart. There, at one mean-value k-point, away from Γ, VASP relaxed 13 defect structures with PBEsol, and then, with r²SCAN+rVV10, the best at each charge that the defect held. A relaxation stops, often at its first step in the second functional, once it is predicted to gain under 4 meV more in the first or 8 meV in the second, and that gain is counted. One that runs out of steps may have up to 50 meV left. The size correction (after Kumagai and Oba) uses a static permittivity of 6.1 to 15.8 by axis.", "VASP then ran DD-RSH-CAM on four of the defect's structures and on the perfect cell, with the atoms held. Those are the states that were stable in r²SCAN or might become so, and the hybrid hasn't tested any other charge. The valence-band top is the perfect cell's highest level, moved by r²SCAN's step from its k-point to the true top, and the gap of 1.3 eV is DD-RSH-CAM's by our DFT code. DD-RSH-CAM's share of exact exchange falls from 100% at short range to 8% at long range, which is the inverse of the crystal's electronic permittivity, and is half way between at 0.4 Å. Where a band edge is made of d levels whose shell isn't full, DD-RSH-CAM's gap can be far too wide: by 1 to 3 eV in the monoxides from MnO to NiO (Liu et al., 2020, J. Phys.: Condens. Matter 32, 015502). In our tests it is 0.7 eV too wide in TiO₂, whose shell is empty, and in LiCoO₂, whose cobalt has no moment, it is 6.5 eV where HSE06 gives 4.2.", "Only its likeliest places were calculated, so a lower one may have been missed. Only the nearest neighbours are listed, so longer bonds may be left out."], "caution": "Some of these results are doubtful; see the notes after them.", "values": {"host_band_gap_eV": 1.27, "stable_charges": [1, 0], "transition_levels": [{"charges": "+1/0", "above_valence_band_eV": 0.97, "below_conduction_band_eV": 0.3}]}, "structure": {"cell": {"a": 3.241, "c": 12.871}, "sites": [["Mo", "2c", 0, 0, 0.2375], ["Se", "2d", "1/3", "2/3", 0.3688], ["S", "2d", "1/3", "2/3", 0.1193]], "relaxed_in": "r²SCAN+rVV10", "starting_structure": "a calculated one from the Materials Project"}, "ground_state": {"method": "r²SCAN+rVV10", "program": "our DFT code", "energy_above_hull_meV_per_atom": 16, "magnetic_order": "none"}, "notes_on_the_results": {"notes": ["As the Fermi level rises through the gap, the defect's charge goes from +1 to 0. (+1/0) lies 0.97 eV above the valence-band top and 0.30 eV below the conduction-band bottom. No negative state was found to be stable in the gap (though the crossing (0/−1) lies only 0.15 eV inside the conduction band).", "Counting from the valence-band top, the study from r²SCAN+rVV10's energies, in HSE06's gap of 1.3 eV, has (+1/−1) at 1.09 eV. That puts (+1/−1) 0.20 eV below HSE06's conduction-band bottom.", "At a charge of +1, it has 1 S at 1.36 Å. At a charge of 0, with one unpaired electron and 75% of the atoms' spin on three Mo, it has 1 S at 1.38 Å.", "In r²SCAN another spin lay about as low at a charge of −1. The hybrid wasn't run with that spin, so such a charge may be more stable than it seems here.", "The remaining notes are on the crystal's structure and ground state.", "At its size, the gap in r²SCAN+rVV10 is typically 20 to 40% too narrow, by our tests, and can be under half the real one."]}, "run_times": {"this_property": ["Our DFT code, r²SCAN DFPT permittivity and Born charges with their ground state (6 atoms, 225 k-points, further k-points of its own for the field's response): 40 s on 4 vCPUs (Intel Xeon).", "Our DFT code, RPA@r²SCAN dielectric matrix at one q-point with its ground state (6 atoms, 9 k-points, 1,051 empty bands, 150 eV screening cutoff): 7 s on 16 vCPUs (AMD EPYC).", "Our DFT code, DD-RSH-CAM single point, 2 runs (6 atoms, 225 k-points): 22 to 32 s each on 16 vCPUs.", "Our DFT code, DD-RSH-CAM's screened stand-in single point with band energies (6 atoms, 225 k-points, bands at 3 k-points): 82 s on 16 vCPUs (Intel Xeon).", "Our DFT code, r²SCAN single point, 2 runs (6 atoms): 4 s (98 k-points) and 16 s (432 k-points) on 4 vCPUs.", "Our DFT code, r²SCAN single point with band energies, 4 runs (6 atoms, 225 k-points): from 3 s (bands at 21 k-points) to 8 s (bands at 31 k-points) on 4 vCPUs, summing to 25 s.", "Our DFT code, HSE06 single point with band energies (6 atoms, 225 k-points, bands at 3 k-points): 1.7 min on 16 vCPUs (Intel Xeon).", "Our DFT code, HSE06 single point (6 atoms, 225 k-points): 18 s on 16 vCPUs (AMD EPYC).", "Our DFT code, r²SCAN DFPT Γ-point phonons, permittivity and Born charges with their ground state (6 atoms, 225 k-points, further k-points of its own for the field's response): 49 s on 4 vCPUs (Intel Xeon 6975P-C).", "pydefect, finite-size charge corrections, 20 runs: 2 to 4 s each on 4 vCPUs, summing to 52 s.", "Its runs, timed or not, include those on the perfect crystal, and the semilocal search for the defect's structures."]}}